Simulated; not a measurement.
{"step": "Al(C2H5)3* → Al(C2H5)2* + C2H5*", "covered_by": "CH3*, 12 in the cell, or 8.8 a nm²", "face": "γ-TiAl(110)", "about": "Part of a network of reactions for the thermal atomic layer deposition of TiAl on itself. The slab was cut from the crystal at rev-vdW-DF2's lattice (a = 2.808, c = 4.064 Å), and is 8.4 Å thick, with its lowest 57% of atoms held and Al outermost. Its indices are those of the usual four-atom cell, whose a is √2 times that one. In rev-vdW-DF2 it had the lowest surface energy, by only 1 to 3%, of 8 endings of 5 low-index faces that aren't polar, each in its smallest cell, at chemical potentials midway between those of the film's equilibria with its two neighbouring solids. In rev-vdW-DF2's tests of this slab with Cl, CO and an adatom, a finer k-mesh than the energies' moved an energy of adsorption by up to 0.02 eV (1.3%), a wider cell (where the site was the same) by 0.02 eV (1.4%), and more held layers by 0.09 eV (6.0%), where the percentages are of those energies' mean size. The film is taken to be this form of the crystal, though it may grow in another, or be amorphous. The clean slab has no moment in rev-vdW-DF2, but r²SCAN+rVV10 has a magnetic state that is 5 meV an atom lower, which isn't used.", "method": "Plane-wave PAW DFT in our DFT code. rev-vdW-DF2 made the structures and vibrations, from starts that learned potentials proposed, and r²SCAN+rVV10, optB88-vdW and RPBE are single points on those structures. optB88-vdW is close kin to rev-vdW-DF2, so their agreement shows little. RPBE has no dispersion, so it binds large fragments too weakly, to the slab and to each other. A star marks what is adsorbed. Energies are electronic, with no zero-point energy unless they say so. PET-MAD ran with D3 dispersion. The slab is Al48Ti36, with its lowest 48 atoms held, in a cell of 1.37 nm² by 27.5 Å, with a dipole correction. Its k-mesh is 2×2 shifted for structures and 3×3 for energies, which are extrapolated from a Gaussian smearing of 0.2 eV. Each energy had a search for lower electronic states. rev-vdW-DF2's also tested for a magnet, and the other methods have spin only where it found one. In a bond or a structure the slab's atoms are marked (s) and the layer's (l), and z is from the slab's highest atom under the layer alone. Atoms count as bonded within 1.22 times the sum of their covalent radii plus 0.1 Å, and hollows of different stacking aren't told apart. Wavenumbers are with the slab held still, so by the reduced mass the stretch of a bond to one of its atoms is too low, by up to about half where that atom is much the lighter. The layer is held still too, so the stretch of a heavy atom's bond to one of its light atoms can be several times too low. The layer's copies are spectators, and whatever the equation names is added to them. Every structure has that same count, which stay whole on the slab but are arranged anew, and its energy is taken against the layer alone, as its own search arranged it, which needn't be the lowest way. What is added can squeeze the spectators into the rest of a small cell, which can cost more than on a wide face at this coverage. Only a metal atom that is added, bare or in a complex, may bond to spectators, and not if one of its ligands is their like. Any other bond to one counts as another species, and so as another step. Whether such a layer would form, or last at a process's temperature, isn't tested here. Each reactant and product is at its lowest found, in a cell of its own with the whole layer. But Al(C2H5)3* was sought by landing the free molecule, so a lower form may lie behind a barrier. A path may pass through such a form, and the values still count from the given one.", "the_layer_alone_in_rev-vdW-DF2": {"copies_by_their_bonds": {"C to 1 Al": 10, "C to 1 Al and 2 Ti; H to 1 Ti (×2)": 2}, "it_rebuilds_the_face": "It moves atoms of the slab by up to about 1.5 Å."}, "search": "The learned potential PET-MAD began 18 scans and 40 guesses with the bonds half made, tried tops in 64 further arrangements of the spectators, and refined the lowest. DFT tried 1 of its lowest paths, and a lower one may exist. Moves between sites, of the spectators too, are taken to be faster than the step.", "known_errors": ["Against 15 barriers of small molecules on Ru, Rh, Ir and NiAl, derived from measurements (three are those of functionals that match molecular beams, one of them RPBE), the mean absolute error was 0.41 eV (46% of the mean size) in rev-vdW-DF2, 0.50 (55%) in r²SCAN+rVV10, 0.35 (39%) in optB88-vdW and 0.16 (18%) in RPBE. On average rev-vdW-DF2 put the 7 from the gas 0.56 eV (77%) too low, the 5 splittings on the surface 0.29 eV (31%) too low and the 3 recombinations 0.28 eV (22%) too high. In rev-vdW-DF2, 29 differences between them of over 0.2 eV (0.87 on average) were 58% off, and 86% had the right sign. So rev-vdW-DF2 missed our pass mark (0.2 eV and 25%, with differences under 50% off and 85% right in sign). RPBE met it. Trends between faces are barely tested. No measured case had a halogen, a precursor or a large ligand, or was on Mo or a silicide.", "In all 26 whole reactions that were checked against tabulated enthalpies (of metal halides, carbonyls and RuO₄), all four methods put the way from the gaseous precursor to the film too far uphill, by a mean 1.6 to 1.9 eV a molecule (47% to 57% of the mean size). Their spread doesn't show this error, and how it's shared among the steps is unknown.", "That check is of clean faces. Among spectators only two values were checked, water's binding among O on Ru and CO's barrier to burning among O on Rh (with 0.44 of a layer, against the measured 0.5), and the mean absolute error was 0.18 eV (20% of the mean size) in rev-vdW-DF2, 0.33 (37%) in r²SCAN+rVV10, 0.18 (21%) in optB88-vdW and 0.27 (30%) in RPBE. These are too few for a pass.", "A lower arrangement may exist. A fragment that is no step's reactant has seldom had such a start.", "Of 161 random states and tops on covered faces, a search twice as long from another seed found one lower by over 0.1 eV for 29 (18%), by 1.12 eV at most, and only a higher one for 25. It found one for 1 of the 2 that had none.", "In 14 random cases with no spin in the narrower cells, VASP's r²SCAN+rVV10 gave the saddles' heights over their two ends within 0.008 eV of this program's on average (1.0% of their mean size), and 0.04 eV at worst."], "outcome": "The top is a saddle that was converged on DFT's forces, with a negative curvature along its mode. DFT relaxations from its two sides gave the structures before and after it. Those could stop at 0.05 eV/Å, so either may be a shelf and no true minimum.", "top_above_the_reactants_eV": {"covered": {"rev-vdW-DF2": 1.43, "r²SCAN+rVV10": 1.29, "optB88-vdW": 1.65, "RPBE": 2.68, "range": "1.39 eV, 79% of their mean size (0.36 eV without RPBE)"}, "clean": {"rev-vdW-DF2": 0.02, "r²SCAN+rVV10": 0.03, "optB88-vdW": 0.03, "RPBE": 0.01}}, "top_above_the_free_molecule_eV": {"covered": {"rev-vdW-DF2": 0.57, "r²SCAN+rVV10": 0.26, "optB88-vdW": 0.81, "RPBE": 3.59, "range": "3.33 eV, 255% of their mean size (0.55 eV without RPBE)", "signs": "agree"}, "clean": {"rev-vdW-DF2": -1.12, "r²SCAN+rVV10": -1.31, "optB88-vdW": -1.11, "RPBE": 0.13}}, "rise_of_the_top_from_the_clean_face_eV": {"rev-vdW-DF2": 1.7, "r²SCAN+rVV10": 1.57, "optB88-vdW": 1.92, "RPBE": 3.46, "range": "1.89 eV, 87% of their mean size (0.35 eV without RPBE)", "signs": "agree"}, "rates": {"about": "By transition-state theory, at kT/h over the highest in free energy of the top and the two sides, with no tunnelling, diffusion or count of equivalent paths. Where two fragments meet, a constant is per site, and is to be multiplied by both coverages. The adsorbate's atoms vibrate harmonically on a rigid slab, with imaginary modes and those under 50 cm⁻¹ raised to that, which understates the entropy of what is loosely bound. They leave out the layer's own vibrations and the entropy of its arrangements. The products apart have no energy here, so no rise to them is counted.", "°C": [200, 300, 400], "forward": {"rev-vdW-DF2_zero_point_change_to_the_top_eV": 0.06, "rev-vdW-DF2_prefactor_over_the_top_at_300_°C_per_s": "2.8e+10", "log10_rate_constant_per_s": {"rev-vdW-DF2": [-5.4, -2.7, -0.8], "r²SCAN+rVV10": [-3.9, -1.4, 0.3], "optB88-vdW": [-7.7, -4.5, -2.3], "RPBE": [-18.6, -13.6, -10.0], "range": [14.7, 12.2, 10.3], "range_without_RPBE": [3.8, 3.1, 2.6]}}, "from_the_gas": {"about": "Of an ideal gas that is trapped at every collision, and then either leaves or takes this step, on 15 sites a nm². It assumes a free way to where the path begins, which may be a ready hole in the layer, so the real chance may be orders of magnitude lower.", "collisions_per_site_and_s_at_10_Pa": [7600.0, 6900.0, 6300.0], "log10_chance_per_collision_if_the_way_in_is_free": {"rev-vdW-DF2": [-15.1, -13.8, -12.8], "r²SCAN+rVV10": [-11.8, -11.0, -10.5], "optB88-vdW": [-17.6, -15.8, -14.6], "RPBE": [-47.2, -40.3, -35.4], "range": [35.4, 29.3, 24.9], "range_without_RPBE": [5.8, 4.8, 4.1]}}}, "in_rev-vdW-DF2": {"apart": {"Al(C2H5)3*": "no bond to the slab"}, "along_the_path": {"before": {"eV_against_the_top_on_the_structures_mesh": -1.41, "parting_Al1–C2_Å": 2.0, "bonded": "no bond to the slab"}, "top": {"eV_against_the_top_on_the_structures_mesh": 0.0, "parting_Al1–C2_Å": 2.69, "bonded": "Al to 3 Al and 1 Ti; C to 1 Al"}, "after": {"eV_against_the_top_on_the_structures_mesh": -0.31, "parting_Al1–C2_Å": 3.81, "bonded": "Al to 3 Al and 1 Ti; C to 1 Al; Al to a spectator's C"}}, "at_the_top": {"bonds_to_the_slab_Å": {"Al1–Al(s)": [2.77, 3.04, 3.06], "Al1–Ti(s)": [3.19], "C2–Al(s)": [2.17]}, "own_bonds_Å": {"C2–C5": 1.54, "Al1–C9": 2.01, "C9–C12": 1.54, "Al1–C16": 2.02, "C16–C19": 1.53}, "bader_charge_e": "not given, as its basins were doubtful", "work_function_eV": {"the_layer_alone": 4.75, "with_it": 4.29}, "wavenumbers_cm-1": "114i 78 97 104 120 126 143 148 164 182 183 207 223 235 247 262 284 304 340 485 535 566 588 613 895 913 913 930 935 949 971 975 998 1151 1164 1168 1219 1222 1237 1356 1362 1367 1368 1391 1405 1435 1443 1445 1449 1454 1457 2915 2920 2922 2924 2925 2949 2967 2974 2986 2986 2998 3003 3011 3015 3066", "to_the_nearest_spectators_Å": ["H18–H(l) 1.84", "H4–H(l) 1.95", "H3–H(l) 1.99"], "structure_Å": "Al1 0.00 0.00 1.15; C2 -2.38 -1.20 1.52; H3 -2.92 -2.13 1.30; H4 -3.11 -0.41 1.30; C5 -2.21 -1.21 3.05; H6 -1.69 -2.10 3.42; H7 -3.21 -1.22 3.52; H8 -1.69 -0.33 3.44; C9 -0.70 1.59 2.17; H10 -1.81 1.53 2.15; H11 -0.46 2.49 1.58; C12 -0.27 1.84 3.63; H13 -0.42 0.97 4.28; H14 0.80 2.11 3.70; H15 -0.84 2.68 4.07; C16 1.02 -1.33 2.26; H17 1.32 -2.21 1.67; H18 0.14 -1.69 2.82; C19 2.10 -1.04 3.32; H20 1.91 -0.12 3.88; H21 3.11 -0.95 2.89; H22 2.16 -1.87 4.05; Ti(s) 0.15 0.09 -2.03; Al(s) 1.91 -1.36 -0.81; Al(s) -1.71 -1.38 -0.54; Al(s) -1.76 1.44 -0.87; H(l) -0.45 -3.33 2.23; H(l) -3.45 1.45 0.83; H(l) -3.35 -3.24 -0.30"}}, "notes": ["Al(C2H5)3* is bound differently on the clean face (Al to 2 Al and 1 Ti; C to 1 Al (×2)), so the two faces' values are of unlike states.", "In RPBE the reactant lies above the free molecule at this structure, so barriers and rates from that state mean little there."], "doubts": ["Some of these results are doubtful; see the notes after them."], "notes_on_the_results": {"doubts": ["Al(C2H5)3*, with the layer, moves an atom of the slab by about 1.61 Å, so it doesn't simply lie on the face as that was cut.", "In rev-vdW-DF2 2 of 5 starts of Al(C2H5)3* on the clean face didn't stay as they were. The lowest of those became Al(C2H5)* + 2 C2H5*, 0.29 eV below the given state, which may be short-lived.", "On PET-MAD 59 of 112 starts of Al(C2H5)3* on the clean face broke up, so it may split as it lands. Its state is only the lowest that stayed whole.", "The top, with the layer, moves an atom of the slab by about 1.27 Å, so it doesn't simply lie on the face as that was cut.", "The layer itself may not last. In rev-vdW-DF2 a structure of it in which one of the slab's atoms left its site lay 0.18 eV lower, and was set aside."]}, "run_times": ["a search for a fragment's layers with the learned potential PET-MAD (172 atoms): 9,040 s on 16 vCPUs (AMD EPYC).", "anneals by molecular dynamics, and relaxations with a learned potential, and not DFT (132 atoms): 129 s on one shared H100.", "relaxations with a learned potential, and not DFT (132 atoms): 3 s on one shared H100.", "rev-vdW-DF2 relaxation of a slab in our DFT code, 5 runs (132 atoms): 113 to 417 s each on 16 vCPUs (AMD EPYC).", "rev-vdW-DF2 single point on a slab in our DFT code, with a search for lower electronic states, 4 runs (132 to 154 atoms): 31 to 952 s each on 16 vCPUs (AMD EPYC, Intel Xeon).", "a search for a fragment's poses with the learned potential PET-MAD (106 atoms): 2,260 s on 16 vCPUs (AMD EPYC).", "a search for a step's saddles with the learned potential PET-MAD, 2 runs (106 to 154 atoms): 2,173 to 3,604 s each on 16 vCPUs (AMD EPYC).", "a search for a fragment's poses among spectators with the learned potential PET-MAD (154 atoms): 2,924 s on 16 vCPUs (Intel Xeon).", "rev-vdW-DF2 search for a saddle and its ends in our DFT code, with the learned potential PET-MAD choosing the steps (154 atoms): 1,452 s on 16 vCPUs (Intel Xeon).", "r²SCAN+rVV10 single point on a slab in our DFT code, with a search for lower electronic states, 2 runs (132 to 154 atoms): 448 to 607 s each on 16 vCPUs (AMD EPYC, Intel Xeon).", "optB88-vdW single point on a slab in our DFT code, with a search for lower electronic states, 2 runs (132 to 154 atoms): 51 to 89 s each on 16 vCPUs (AMD EPYC, Intel Xeon).", "RPBE single point on a slab in our DFT code, with a search for lower electronic states, 2 runs (132 to 154 atoms): 41 to 134 s each on 16 vCPUs (AMD EPYC, Intel Xeon).", "rev-vdW-DF2 force constants of an adsorbate by finite differences in our DFT code, 4 runs (154 atoms): 487 to 1,939 s each on 16 vCPUs (AMD EPYC, Intel Xeon)."]}